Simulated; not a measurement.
{"formula": "Tl3AsSe3", "space_group": "R3m", "property": "the gap and the moments in a hybrid functional", "method": {"name": "a hybrid functional, starting from the crystal as relaxed in r²SCAN+rVV10", "program": "dft", "settings": {"hybrid": "r2SCANh"}, "run_in": "r²SCANh", "as_run": ["The DFT code calculated the crystal as relaxed in r²SCAN+rVV10, with no atom moved, in r²SCANh, which has 10% exact exchange at every range, with the rest of exchange and correlation from r²SCAN."], "in_general": "Bands and any moments are made self-consistent in the hybrid from the ground state's magnetic order, with atoms held and without spin–orbit coupling. The less a crystal screens, the more exact exchange it needs. In our tests against 125 nonmagnetic solids' measured gaps, HSE06 was mostly nearer where PBE0 gave under 5 eV, which averaged 0.5 too wide. PBE0 was nearer above. Beyond 6.5 eV both fell short. The DFT code gives the levels and the moments, and our own scripts find the band edges among them.", "caveats": ["Spin–orbit coupling, which is left out, may narrow this gap. In our tests on 202 insulators with thallium, pooled over methods from PBE and r²SCAN to hybrids and G₀W₀, it took 0.15 eV off the gap in the median, and up to 1.0."]}, "notes": ["The DFT code calculated the crystal as relaxed in r²SCAN+rVV10, with no atom moved, in r²SCANh, which has 10% exact exchange at every range, with the rest of exchange and correlation from r²SCAN."], "structure": {"cell": {"a": 9.901, "c": 7.114}, "sites": [["Tl", "9b", 0.1288, 0.8712, 0], ["As", "3a", 0, 0, 0.5906], ["Se", "9b", 0.1257, 0.8743, 0.4428]], "relaxed_in": "r²SCAN+rVV10", "starting_structure": "a calculated one from the Materials Project"}, "values": {"band_gap_by_r²SCANh_in_eV": 1.19}, "notes_on_the_results": {"notes": ["Band gap (r²SCANh): 1.19 eV, direct, at the zone-boundary point k = (0, 1, 0.5). Spin–orbit coupling, which is left out, may narrow this gap. In our tests on 202 insulators with thallium, pooled over methods from PBE and r²SCAN to hybrids and G₀W₀, it took 0.15 eV off the gap in the median, and up to 1.0. r²SCAN+rVV10's own gap is 0.74 eV, and direct. Here k is in the reciprocal axes of the conventional cell."]}, "run_times": {"this_calculation": ["r²SCANh single point (7 atoms, 100 k-points): 4.2 min on 16 vCPUs (AMD EPYC).", "r²SCANh single point with band energies (7 atoms, 100 k-points, bands at 2 k-points): 4.3 min on 16 vCPUs (AMD EPYC).", "Together these used 2.3 vCPU-hours."]}}